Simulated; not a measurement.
{"formula": "Ba3HfF10", "space_group": "Cmcm", "property": "point defect", "of": {"defect": "La on Ba's site", "site": ["Ba", "4c", 0, 0.1117, 0.25]}, "method": {"name": "r²SCAN supercell at one k-point, searched from several starting structures in PBEsol, corrected for its size, and set against HSE06's band edges", "program": "VASP 6.6.1, with our DFT code for the band edges and the permittivity, and pydefect 0.10.1 for the correction"}, "notes": ["The remaining notes are on the crystal's structure and ground state.", "The gap of a halide in r²SCAN is typically 25 to 35% too narrow, by our tests."], "caution": "Some of these results are doubtful; see the notes after them.", "structure": {"cell": {"a": 10.964, "b": 13.302, "c": 6.084}, "sites": [["Ba", "4c", 0, 0.1117, 0.25], ["Ba", "8g", 0.2133, 0.3884, 0.25], ["Hf", "4c", 0, 0.68, 0.25], ["F", "8e", 0.1387, 0, 0], ["F", "8f", 0, 0.3976, 0.0394], ["F", "8g", 0.1621, 0.5961, 0.25], ["F", "16h", 0.1165, 0.2315, 0.5412]], "relaxed_in": "r²SCAN", "starting_structure": "a guess, made by putting other elements into another crystal's structure, and relaxing or resizing it with learned potentials"}, "values": {"stable_charges": null, "transition_levels": null}, "ground_state": {"method": "r²SCAN", "program": "our DFT code", "energy_above_hull_meV_per_atom": 4, "magnetic_order": "none"}, "notes_on_the_results": {"notes": ["Charges from +1 to −3 were calculated, in a supercell of 56 atoms whose images lie 10.6 Å apart. There, at one mean-value k-point, away from Γ, VASP relaxed 21 defect structures with PBEsol, and then, with r²SCAN, the best at each charge that the defect held. A relaxation stops, often at its first step in the second functional, once it is predicted to gain under 4 meV more in the first or 8 meV in the second, and that gain is counted. One that runs out of steps may have up to 50 meV left. The size correction (after Kumagai and Oba) uses a static permittivity of 8.1 to 13.9 by axis. Of two sites it is on the one that is lowest at a charge of +1, by 0.38 eV in PBEsol. Its other charges were started only there, and on another site its levels may differ.", "The band edges are HSE06's, by our DFT code, 9.0 eV apart. Aligned by the mean electrostatic potential, HSE06's valence-band top lies 1.06 eV below r²SCAN's, and its conduction-band bottom 0.57 eV above r²SCAN's, whose gap is 7.33 eV with the supercell's settings. These values leave out spin–orbit coupling, which hardly changes the ground state's gap. Unless it is said below, a deep level stays put while those edges move, so its depth changes by that edge's shift.", "The defect's levels aren't settled, since at a charge of −2 a run didn't finish or didn't settle.", "The study goes on without counting those runs of the defect, so none of the numbers below is settled. As the Fermi level rises through the gap, the defect's charge goes from +1 to 0, then −2, then −3. (+1/0) lies 7.91 eV above the valence-band top and 1.04 eV below the conduction-band bottom. (0/−2) lies 8.16 eV above the valence-band top and 0.80 eV below the conduction-band bottom. It takes more than one electron at once (negative U), and there the charge −1 lies 0.16 eV higher. (−2/−3) lies 8.91 eV above the valence-band top and 0.05 eV below the conduction-band bottom. A missing state could only deepen the donor level.", "At a charge of +1, it has 8 F at 2.39 to 2.55 Å, where Ba had 8 F at 2.61 to 2.70 Å. At a charge of 0, with one unpaired electron and 66% of the atoms' spin on one Hf, it has 8 F at 2.41 to 2.61 Å, where Ba had 8 F at 2.61 to 2.70 Å. At a charge of −2, with three unpaired electrons and 72% of the atoms' spin on three Hf, it has 8 F at 2.46 to 2.55 Å, where Ba had 8 F at 2.61 to 2.70 Å. At a charge of −3, it has 7 F at 2.42 to 2.94 Å, where Ba had 8 F at 2.61 to 2.70 Å (of which 1 F is now 2.96 Å away), and lies 0.3 Å off the site.", "Formation energy, not settled: −1.98 eV with the Fermi level in mid-gap (−6.45 eV at the valence-band top and −0.18 eV at the conduction-band bottom), under the conditions of growth that favour the defect most, with chemical potentials, counted from the elements at 0 K, of −2.07 eV for La and −1.83 eV for Ba, in equilibrium with elemental Hf, solid BaF₂ from the Materials Project, solid Ba₂HfF₈ (structure by analogy) and solid Ba₄La₃F₁₇ (structure by analogy). Where the energy is below zero, the defect would form until it had moved the Fermi level. These energies put the crystal 4 meV per atom above its competing phases of other formulas, which is within the functional's error, so it is taken as level with them, which narrows the chemical potentials' range or fixes them.", "At a charge of 0 the defect can capture a hole from the valence-band top, which frees 7.91 eV. Its luminescence isn't settled, since its levels aren't, so these numbers are only for information. The atoms then move, by 3.2 amu^½ Å in mass-weighted distance, and give 1.52 eV to phonons, so the emission peaks at 6.39 eV. Of that relaxation, 0.54 eV is the correction for the cell's size, mostly for the ions' polarisation beyond it. The motion and its forces are only those within the cell. By the forces that set off that motion, the phonons' mean energy is 41 meV, and so the Huang–Rhys factor is 37. That makes the band 0.59 eV wide at half its height in the cold, and 0.72 eV at 300 K. The two states' parabolas cross 6.7 eV up, which is the classical barrier to capture without light. Any error in HSE06's gap passes into these energies.", "At a charge of −2 at least one starting structure didn't settle, or rearranged the whole cell, and is left out. Where La has a partly filled d or f shell, its levels are less sure, since r²SCAN misplaces such a shell. That near the conduction-band bottom, and at so high a charge, (−2/−3) may not lie in the gap at all, given the error of the correction for the cell's size.", "Each charge's spin was chosen at a k-point that splits degenerate levels, and in PBEsol unless another came close there, so a higher one may be the true one. This La has its usual valence at a charge of +1, so at −2 and −3 the last electrons may be trapped on the host's atoms beside it. Only the nearest neighbours are listed, so longer bonds may be left out."], "on_the_method": {"known_error": "Twenty donors' levels were 0.15 eV from measured ones on average, but the seven deeper than 0.1 eV were 0.4 off and the worst 1.4; formation energies were 0.5 eV off for Schottky and Frenkel pairs, nearly all in halides, and a like calculation of neutral oxygen vacancies was 0.8 eV off."}}, "run_times": {"this_property": ["Our DFT code, r²SCAN single point (28 atoms, 24 k-points): 13 s on 4 vCPUs (AMD EPYC).", "Our DFT code, HSE06 single point with band energies (28 atoms, 3×3×3 k-mesh, bands at 1 k-point): 2.8 min on 16 vCPUs (AMD EPYC).", "Our DFT code, r²SCAN single point with band energies (28 atoms, 54 k-points, bands at 4 k-points): 26 s on 4 vCPUs (AMD EPYC).", "Our DFT code, r²SCAN DFPT Γ-point phonons, permittivity and Born charges with their ground state (28 atoms, 24 k-points, further k-points of its own for the field's response): 64 s on 16 vCPUs (AMD EPYC).", "pydefect, finite-size charge corrections, 24 runs: 2 to 4 s each on 4 vCPUs (AMD EPYC), summing to 60 s.", "Its runs, timed or not, include those on the perfect crystal, and any on an element, but not those behind its hull of competing phases."]}}